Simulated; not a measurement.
{"formula": "La6Ni2Pd", "space_group": "Immm", "property": "relaxed structure and formation energy", "method": {"name": "r²SCAN", "program": "dft", "known_error": "On alloys and other crystals with few anions or none in our tests, it missed measured formation enthalpies by 0.05 eV per atom and volumes by 1.5% on average. Its competing phases and elements may have used any of our builds. Put on one zero, their energies agreed within 0.13 meV per atom in nine of ten, but about one magnetic run in fifty ended in another state."}, "notes": ["A learned potential took the relaxation's first steps, and DFT finished it. No distortion of lower symmetry was looked for, except any that an order of spins or orbitals brings, so the crystal may be unstable against one.", "The hull is built from a list of measured and predicted phases of these elements, in the same method. Most of those were relaxed by a learned potential and then loosely by DFT, which in a few left the potential's cell as it was.", "In our tests the cohesive energies of 22 transition metals missed by 0.4 eV per atom on average, and a compound carries its elements' errors in proportion.", "The states at the Fermi level are averaged over about 0.1 eV.", "A label such as La1 counts that element's sites, in the structure's order.", "The formation energy is relative to double hcp La, ferromagnetic fcc Ni and fcc Pd (ferromagnetic in r²SCAN, unlike the real metal; the moments lower that metal by about 10 meV per Pd atom).", "Our list of phases has no other structure of this formula, so none was compared."], "values": {"formation_energy_eV_per_atom": -0.315, "energy_above_hull_meV_per_atom": 24, "cohesive_energy_eV_per_atom": 4.42, "band_gap_eV": 0.0, "states_at_fermi_level_per_eV_per_atom": 0.72, "unenhanced_sommerfeld_coefficient_mJ_per_K2_per_mol_of_atoms": 1.69, "density_g_per_cm3": 6.96, "volume_Å3_per_atom": 28.01, "magnetic_order": "none", "dimensions_of_bonding": 3, "is_polar": false, "nearest_neighbours_Å": {"Ni–Ni": 2.58, "La–Ni": 2.69, "La–Pd": 2.97}, "neighbours": {"La1": "2 Ni at 2.69 and 3.46 Å, 2 Pd at 2.97 and 3.82 Å and 8 La at 3.58 to 3.84 Å", "La2": "3 Ni (1 at 2.90 and 2 at 2.99 Å), 1 Pd at 3.13 Å and 9 La at 3.46 to 3.95 Å", "La3": "3 Ni (2 at 2.92 and 1 at 3.56 Å, the nearest two 61° apart), 2 Pd at 3.40 and 3.80 Å and 10 La at 3.56 to 3.95 Å", "Ni1": "1 Ni at 2.58 Å and 8 La (2 at 2.69, 4 at 2.99 and 2 at 3.56 Å)", "Ni2": "8 La (2 at 2.90, 4 at 2.92 and 2 at 3.46 Å) and 1 Ni at 2.96 Å", "Pd1": "12 La (4 at 3.13, 4 at 3.80 and 4 at 3.82 Å) [distorted icosahedron]", "Pd2": "8 La (4 at 2.97 and 4 at 3.40 Å)"}, "shortest_distances_of_other_pairs_Å": {"Ni–Pd": 3.85}, "lowest_mixture_of_other_formulas": [{"formula": "La7Ni3", "space_group": "P6_3mc", "share_of_atoms": 0.741, "formation_energy_eV_per_atom": -0.2, "structure_is_from": "the Materials Project"}, {"formula": "LaPd", "space_group": "Cmcm", "share_of_atoms": 0.167, "formation_energy_eV_per_atom": -0.844, "structure_is_from": "the Materials Project"}, {"formula": "La7Pd3", "space_group": "P6_3mc", "share_of_atoms": 0.093, "formation_energy_eV_per_atom": -0.534, "structure_is_from": "the Materials Project"}], "energy_above_that_mixture_meV_per_atom": 24}, "structure": {"cell": {"a": 9.354, "b": 10.275, "c": 10.492}, "sites": [["La", "8l", 0, 0.2932, 0.1971], ["La", "8m", 0.2209, 0, 0.1651], ["La", "8n", 0.3099, 0.3267, 0], ["Ni", "4g", 0, 0.1256, 0], ["Ni", "4i", 0, 0, 0.3589], ["Pd", "2b", 0, 0.5, 0.5], ["Pd", "2d", 0.5, 0, 0.5]], "relaxed_in": "r²SCAN", "before_relaxation": {"source": "a calculated one from the Alexandria database", "space_group": "Immm", "cell": {"a": 9.385, "b": 10.29, "c": 10.485}, "sites": [["La", "8l", 0, 0.3002, 0.2081], ["La", "8m", 0.2103, 0, 0.1662], ["La", "8n", 0.303, 0.3262, 0], ["Ni", "4g", 0, 0.1334, 0], ["Ni", "4i", 0, 0, 0.365], ["Pd", "2b", 0, 0.5, 0.5], ["Pd", "2d", 0.5, 0, 0.5]]}}, "notes_on_the_results": {"notes": ["No lower state came from starting with parallel or opposed spins."]}, "run_times": {"relaxation_and_ground_state": ["The learned potential PET-OMat, first guess at the structure, which DFT may not use (18 atoms): 9 s on 4 vCPUs (Intel Xeon).", "r²SCAN single point, 2 runs (18 atoms): 22 s (72 k-points, light settings) and 35 s (3×3×3 k-mesh, spin-polarised) on 4 vCPUs (Intel Xeon).", "r²SCAN single point, 9 runs (18 atoms): from 12 s to 53 s (both of those: 72 k-points, spin-polarised, light settings) on 16 vCPUs (AMD EPYC), summing to 3.9 min.", "r²SCAN relaxation (18 atoms, 96 k-points, 6 steps): 24 s on 16 vCPUs (AMD EPYC).", "r²SCAN single point with band energies (18 atoms, 96 k-points, bands at 107 k-points): 30 s on 16 vCPUs (AMD EPYC).", "Together these used 81 vCPU-minutes."]}}